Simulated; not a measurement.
{"formula": "Sr5As3H", "space_group": "P6_3/mcm", "property": "band gap", "method": {"name": "HSE06, without phonons or spin–orbit coupling, but for the values that name the coupling", "program": "dft", "known_error": "In our tests on 150 semiconductors to which it gave 1 to 4 eV, HSE06 missed the measured gap by 0.3 eV on average, and was up to about 1 eV too narrow in ionic ones."}, "notes": ["HSE06's band edges were sought on its k-mesh, at points where the ground state's bands lie at or near their edges, and where its own levels pointed to a narrower gap. So a place that symmetry doesn't fix is usually taken from those bands, and is only rough.", "Coordinates of k are in the reciprocal axes of the conventional cell."], "values": {"band_gap_eV": 1.25, "gap_type": "indirect", "valence_top_at": "Γ", "conduction_bottom_at": "near k = (0.33, 0.27, 0)", "least_direct_gap_eV": 1.31, "least_direct_gap_at": "Γ", "band_gap_with_spin_orbit_eV": 1.24}, "structure": {"cell": {"a": 8.932, "c": 7.053}, "sites": [["Sr", "4d", "1/3", "2/3", 0], ["Sr", "6g", 0.249, 0, 0.25], ["As", "6g", 0.6083, 0, 0.25], ["H", "2b", 0, 0, 0]], "relaxed_in": "r²SCAN+rVV10", "starting_structure": "a measured one from the Crystallography Open Database"}, "ground_state": {"method": "r²SCAN+rVV10", "program": "dft", "energy_above_hull_meV_per_atom": 0, "band_gap_eV": 1.03, "magnetic_order": "none"}, "notes_on_the_results": {"notes": ["The gap with spin–orbit coupling is HSE06's, less the 0.01 eV that the coupling takes from the gap in r²SCAN on this structure."]}, "run_times": {"this_property": ["HSE06 single point with band energies (18 atoms, 36 k-points, bands at 2 k-points): 43 s on 16 vCPUs (AMD EPYC).", "r²SCAN single point, 2 runs (18 atoms): 14 s (36 k-points) and 25 s (150 k-points) on 4 vCPUs (AMD EPYC).", "r²SCAN single point with band energies (18 atoms, 36 k-points, bands at 40 k-points): 10 s on 16 vCPUs (AMD EPYC).", "r²SCAN single point with band energies (18 atoms, 36 k-points, bands at 11 k-points): 19 s on 4 vCPUs (AMD EPYC).", "r²SCAN+SOC single point with band energies (18 atoms, 36 k-points, with a search for the band edges over many further k-points): 26 s on 16 vCPUs (AMD EPYC).", "Together these used 25 vCPU-minutes.", "Of these, the runs added for a study of the band edges with spin–orbit coupling (methods run: r²SCAN, r²SCAN+SOC) used 13 vCPU-minutes.", "A calculation may also rest on runs that weren't added for it."]}}